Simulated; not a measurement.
{"formula": "SrAlF5", "space_group": "C2/c", "property": "spin–orbit splittings at the band edges", "method": {"name": "r²SCAN with spin–orbit coupling", "program": "dft", "known_error": "In our tests on 11 semiconductors with no atom heavier than tellurium, r²SCAN's split-off energies were typically 5% under the measured ones (in Carrier and Wei, arXiv:cond-mat/0403409), while its gaps are usually too narrow, and its spin splittings have had only one test against measurement (Sakano et al., arXiv:1205.3005)."}, "notes": ["The bands, and so the gap, were made self-consistent with spin–orbit coupling, with no atom moved.", "The crystal has an inversion, which with time reversal keeps every level twofold, so no band's spins are split.", "The remaining notes are on the crystal's structure and ground state.", "The gap of a halide in r²SCAN is typically 25 to 35% too narrow, by our tests."], "structure": {"cell": {"a": 9.061, "b": 6.585, "c": 7.521, "beta": 114.7}, "sites": [["Sr", "4e", 0, 0.4537, 0.25], ["Al", "4a", 0, 0, 0], ["F", "4e", 0, 0.0534, 0.25], ["F", "8f", 0.0131, 0.2714, 0.9728], ["F", "8f", 0.2126, 0.0185, 0.6091]], "relaxed_in": "r²SCAN", "starting_structure": "a calculated one from the Alexandria database"}, "values": {"r²SCAN_gap_without_the_coupling_eV": 7.88, "r²SCAN_gap_with_the_coupling_eV": 7.88, "valence_top_at": "Γ", "conduction_bottom_at": "Γ", "valence_spin_splitting_meV": 0, "valence_spin_splitting_coefficient_α_eV_Å": 0, "conduction_spin_splitting_meV": 0, "conduction_spin_splitting_coefficient_α_eV_Å": 0}, "ground_state": {"method": "r²SCAN", "program": "dft", "energy_above_hull_meV_per_atom": 46, "magnetic_order": "none"}, "notes_on_the_results": {"notes": ["Without the coupling, neither edge is a threefold level that lies clear of the other bands, so no split-off energy is given.", "The remaining notes are on the crystal's structure and ground state.", "The crystal lies 46 meV per atom above another structure of this formula, a measured one (COD 1545625) in space group P2_1/c."]}, "run_times": {"this_property": ["r²SCAN+SOC single point with band energies (14 atoms, 48 k-points, with a search for the band edges over many further k-points): 7 s on 16 vCPUs (Intel Xeon)."]}}